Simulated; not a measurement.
{"step": "WCl6* + SiH3* → WCl5* + SiH3Cl*", "face": "tetragonal WSi₂(112)", "about": "Part of a network of reactions for the thermal atomic layer deposition of WSi2 on itself. The slab was cut from the crystal at rev-vdW-DF2's lattice (a = 3.226, c = 7.858 Å), and is 8.4 Å thick, with its lowest 57% of atoms held and Si outermost. In rev-vdW-DF2 it had the lowest surface energy of 19 endings of 9 low-index faces that aren't polar, each in its smallest cell, at chemical potentials midway between those of the film's equilibria with its two neighbouring solids. In rev-vdW-DF2's tests of this slab with Cl, CO and an adatom, a finer k-mesh than the energies' moved an energy of adsorption by up to 0.005 eV (0.3%), a wider cell (where the site was the same) by 0.04 eV (2.4%), and more held layers by 0.09 eV (5.5%), where the percentages are of those energies' mean size. Its outer atoms shift off their symmetric places, in patterns that lie within 0.02 eV a cell of one another. The film is taken to be this form of the crystal, though it may grow in another, or be amorphous.", "method": "Plane-wave PAW DFT in our DFT code. rev-vdW-DF2 made the structures and vibrations, from starts that learned potentials proposed, and r²SCAN+rVV10, optB88-vdW and RPBE are single points on those structures. optB88-vdW is close kin to rev-vdW-DF2, so their agreement shows little, and RPBE has no dispersion, so it binds large fragments too weakly. A star marks what is adsorbed. Each fragment is alone in its cell on a clean face, where a film that grows is crowded and rough. Energies are electronic, with no zero-point energy unless they say so. The slab is W24Si60, with its lowest 48 atoms held, in a cell of 1.24 nm² by 27.5 Å, with a dipole correction. Its k-mesh is 2×2 shifted for structures and 3×3 for energies, which are extrapolated from a Gaussian smearing of 0.2 eV. Each energy had a search for lower electronic states. rev-vdW-DF2's also tested for a magnet, and the other methods have spin only where it found one. Wavenumbers are with the slab held still, so by the reduced mass the stretch of a bond to one of its atoms is too low, by up to about half where that atom is much the lighter. Reactants and products are each at their lowest found, and apart, from runs that aren't among those timed here. For a metal complex that any cycle doses, a whole silane, H2, O2, O3 and N2O, that is only among the forms in which it lands from the gas. Atoms count as bonded within 1.22 times the sum of their covalent radii plus 0.1 Å, and hollows of different stacking aren't told apart.", "search": "The learned potential PET-MAD began 18 scans and 40 guesses with the bonds half made, and refined the lowest, which it also tried at 24 other places. Another learned potential climbed from 32 copies of the lowest tops. DFT tried 2 of the lowest paths, and a lower one may exist. Moves between sites and conformers are taken to be faster than the step. One calculator jumped between all these structures, which is the likely cause of any warning on its trajectory's energy.", "known_errors": ["Against 15 barriers of small molecules on Ru, Rh, Ir and NiAl, derived from measurements (three are those of functionals that match molecular beams, one of them RPBE), the mean absolute error was 0.41 eV (46% of the mean size) in rev-vdW-DF2, 0.50 (55%) in r²SCAN+rVV10, 0.35 (39%) in optB88-vdW and 0.16 (18%) in RPBE. On average rev-vdW-DF2 put the 7 from the gas 0.56 eV (77%) too low, the 5 splittings on the surface 0.29 eV (31%) too low and the 3 recombinations 0.28 eV (22%) too high. In rev-vdW-DF2, 29 differences between them of over 0.2 eV (0.87 on average) were 58% off, and 86% had the right sign. So rev-vdW-DF2 missed our pass mark (0.2 eV and 25%, with differences under 50% off and 85% right in sign). RPBE met it. Trends between faces are barely tested. No measured case had a halogen, a precursor or a large ligand, or was on Mo or a silicide.", "In all 26 whole reactions that were checked against tabulated enthalpies (of metal halides, carbonyls and RuO₄), all four methods put the way from the gaseous precursor to the film too far uphill, by a mean 1.6 to 1.9 eV a molecule (47% to 57% of the mean size). Their spread doesn't show this error, and how it's shared among the steps is unknown.", "A random 162 steps were searched again on PET-MAD alone, about three times as hard and from another seed. In rev-vdW-DF2 its top was over 0.1 eV lower (about 14% of a typical barrier) in 24, and that much higher in 11. Only 10 of the lower ones were converged saddles that lead to the products, and those were at most 0.5 eV lower.", "As a test of the program alone, VASP made r²SCAN+rVV10 single points on the same structures for 1099 steps of smaller fragments without spin. Its barriers differed from our DFT code's by a mean 0.004 eV (0.6% of their mean size), and by at most 0.03."], "outcome": "On the lowest proposed path DFT found no saddle, and its start relaxed straight to the products. The top is no stationary point: DFT relaxed it with its reacting coordinates held where PET-MAD's path was highest, and with springs on any other bond within the adsorbate that was about to part.", "top_above_the_reactants_eV": {"rev-vdW-DF2": 0.17, "r²SCAN+rVV10": 0.11, "optB88-vdW": 0.28, "RPBE": 0.29, "range": "0.18 eV, 85% of their mean size (0.17 eV without RPBE)"}, "reaction_energy_eV": {"rev-vdW-DF2": -0.33, "r²SCAN+rVV10": -0.21, "optB88-vdW": -0.19, "RPBE": 0.21, "range": "0.54 eV, 230% of their mean size (0.14 eV without RPBE)", "signs": "differ, but only by RPBE's"}, "rates": {"about": "By transition-state theory, at kT/h over the highest in free energy of the top and the two sides, with no tunnelling, diffusion or count of equivalent paths. Where two fragments meet, a constant is per site, and is to be multiplied by both coverages. The adsorbate's atoms vibrate harmonically on a rigid slab, with imaginary modes and those under 50 cm⁻¹ raised to that, which understates the entropy of what is loosely bound.", "°C": [200, 300, 400], "forward": {"rev-vdW-DF2_zero_point_change_to_the_top_eV": 0.01, "rev-vdW-DF2_prefactor_over_the_top_at_300_°C_per_s": "1.1e+11", "log10_rate_constant_per_s": {"rev-vdW-DF2": [9.2, 9.5, 9.7], "r²SCAN+rVV10": [9.8, 10.0, 10.1], "optB88-vdW": [8.0, 8.5, 8.8], "RPBE": [7.9, 8.4, 8.7], "range": [1.9, 1.6, 1.4], "range_without_RPBE": [1.8, 1.5, 1.3]}}, "backward": {"rev-vdW-DF2_zero_point_change_to_the_top_eV": -0.01, "rev-vdW-DF2_prefactor_over_the_top_at_300_°C_per_s": "1.4e+11", "log10_rate_constant_per_s": {"rev-vdW-DF2": [6.1, 6.9, 7.5], "r²SCAN+rVV10": [7.9, 8.4, 8.8], "optB88-vdW": [6.2, 7.1, 7.6], "RPBE": [10.5, 10.6, 10.6], "range": [4.4, 3.7, 3.1], "range_without_RPBE": [1.8, 1.5, 1.3]}}}, "in_rev-vdW-DF2": {"apart": {"WCl6*": "Cl to 1 Si (×2)", "SiH3*": "Si to 1 Si", "WCl5*": "W to 2 Si and 1 W; Cl to 1 Si (×4)", "SiH3Cl*": "no bond to the slab"}, "along_the_path": {"top": {"eV_against_the_top_on_the_structures_mesh": 0.0, "parting_W1–Cl7_Å": 3.27, "forming_Cl7–Si8_Å": 2.9, "bonded": "Cl to 1 Si (×2); Si to 1 Si and 1 W; H to 1 Si"}, "after": {"eV_against_the_top_on_the_structures_mesh": -0.03, "parting_W1–Cl7_Å": 3.58, "forming_Cl7–Si8_Å": 2.71, "bonded": "Cl to 1 Si (×2); Si to 1 Si and 1 W; H to 1 Si"}}, "at_the_top": {"bonds_to_the_slab_Å": {"Cl5–Si(s)": [2.25], "Cl7–Si(s)": [2.16], "Si8–W(s)": [2.54], "Si8–Si(s)": [2.57], "H10–Si(s)": [1.63]}, "own_bonds_Å": {"W1–Cl2": 2.27, "W1–Cl3": 2.28, "W1–Cl4": 2.24, "W1–Cl5": 2.59, "W1–Cl6": 2.29, "Si8–H9": 1.5, "Si8–H10": 1.75, "Si8–H11": 1.5}, "bader_charge_e": -1.62, "bader_charges_e": {"W1": 1.92, "Cl2": -0.46, "Cl3": -0.46, "Cl4": -0.42, "Cl5": -0.67, "Cl6": -0.51, "Cl7": -0.72, "Si8": 1.64}, "work_function_eV": {"clean": 4.63, "with_it": 5.24}, "d_band_centre_of_the_bonded_atoms_when_clean_eV": -0.31, "moment_of_the_cell_μB": 1.72, "largest_move_of_a_slab_atom_Å": 0.28, "wavenumbers_cm-1": "7i 12 33 41 46 69 78 86 110 118 120 127 131 145 149 195 214 240 277 291 342 363 373 396 498 525 620 756 893 1113 1522 2099 2127", "structure_Å": "W1 0.00 0.00 3.86; Cl2 1.89 -1.25 3.90; Cl3 0.73 1.61 5.30; Cl4 -1.49 -0.88 5.29; Cl5 -0.86 -1.84 2.26; Cl6 -1.13 1.43 2.48; Cl7 2.31 1.60 2.20; Si8 4.27 3.60 1.43; H9 3.41 4.44 2.32; H10 5.60 4.72 1.58; H11 5.06 2.63 2.25; Si(s) -0.60 -1.54 0.04; Si(s) 2.46 1.65 0.05; W(s) 4.00 3.38 -1.09; Si(s) 6.05 4.80 0.01"}}, "notes": ["WCl6* is taken as it lands from the gas, with no full bond from its W to the slab. A form with one may be much lower, and may be the one in which it lands on another face.", "SiH3Cl* is taken as it lands from the gas, with no full bond from its Si to the slab. A form with one may be much lower, and may be the one in which it lands on another face."], "run_times": ["a search for a fragment's poses with the learned potential PET-MAD (91 atoms): 1,088 s on 16 vCPUs (AMD EPYC).", "a search for a step's saddles with the learned potential PET-MAD (95 atoms): 2,134 s on 16 vCPUs (AMD EPYC).", "rev-vdW-DF2 search for a saddle and its ends in our DFT code, with the learned potential PET-MAD choosing the steps, 2 runs (95 atoms): 910 to 1,573 s each on 16 vCPUs (AMD EPYC).", "rev-vdW-DF2 relaxation of a slab in our DFT code (84 atoms): 26 s on 16 vCPUs (AMD EPYC).", "rev-vdW-DF2 single point on a slab in our DFT code, with a search for lower electronic states, 3 runs (84 to 95 atoms): 15 to 479 s each on 16 vCPUs (AMD EPYC).", "r²SCAN+rVV10 single point on a slab in our DFT code, with a search for lower electronic states, 2 runs (84 to 95 atoms): 90 to 849 s each on 16 vCPUs (AMD EPYC).", "optB88-vdW single point on a slab in our DFT code, with a search for lower electronic states, 2 runs (84 to 95 atoms): 30 to 266 s each on 16 vCPUs (AMD EPYC).", "RPBE single point on a slab in our DFT code, with a search for lower electronic states, 2 runs (84 to 95 atoms): 39 to 275 s each on 16 vCPUs (AMD EPYC, Intel Xeon).", "searches for saddles and their ends with a learned potential, and not DFT (95 atoms): 27 s on one shared H100.", "rev-vdW-DF2 force constants of an adsorbate by finite differences in our DFT code, 2 runs (95 atoms): 652 to 1,079 s each on 16 vCPUs (AMD EPYC)."]}